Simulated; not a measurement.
{"formula": "HfTi2Ni2Pd2As4", "space_group": "Pm", "property": "electric field gradients and quadrupole couplings", "method": {"name": "r²SCAN", "program": "our DFT code", "known_error": "In our tests on 74 crystals, 83 quadrupole couplings of various elements lay typically 10% from the measured ones, and within 25% four times in five, though small ones can be far off."}, "notes": ["The gradients are for atoms at rest. Vzz is the tensor's principal value of largest size. A coupling is the size of eQVzz/h, for the isotope's tabulated quadrupole moment Q (Stone, IAEA, INDC(NDS)-0833, 2021). A site's number counts its element's sites in the structure's order.", "Spin–orbit coupling is left out, which can move the gradients at and beside Hf. In our tests it moved some heavy elements' by next to nothing, and Bi's in Bi₂Se₃ by over half."], "caution": "Some of these results are doubtful; see the notes after them.", "values": {"sites": {"Hf": {"Vzz_1e21_V_per_m2": -12.3, "asymmetry": 0.82, "isotope": "177Hf", "quadrupole_coupling_size_MHz": 1000, "highest_NQR_line_MHz": 199}, "Ti1": {"Vzz_1e21_V_per_m2": -1.87, "asymmetry": 0.13, "isotope": "49Ti", "quadrupole_coupling_size_MHz": 11.2, "highest_NQR_line_MHz": 2.39}, "Ti2": {"Vzz_1e21_V_per_m2": -2.11, "asymmetry": 0.21, "isotope": "49Ti", "quadrupole_coupling_size_MHz": 12.6, "highest_NQR_line_MHz": 2.68}, "Ni1": {"Vzz_1e21_V_per_m2": 1.78, "asymmetry": 0.73, "isotope": "61Ni", "quadrupole_coupling_size_MHz": 6.97, "highest_NQR_line_MHz": 3.78}, "Ni2": {"Vzz_1e21_V_per_m2": -2.29, "asymmetry": 0.87, "isotope": "61Ni", "quadrupole_coupling_size_MHz": 8.98, "highest_NQR_line_MHz": 5.02}, "Pd1": {"Vzz_1e21_V_per_m2": null}, "Pd2": {"Vzz_1e21_V_per_m2": null}, "As1": {"Vzz_1e21_V_per_m2": 8.09, "asymmetry": 0.41, "Vzz_axis": "towards a neighbouring Ni", "isotope": "75As", "quadrupole_coupling_size_MHz": 60.8, "highest_NQR_line_MHz": 31.3}, "As2": {"Vzz_1e21_V_per_m2": 4.97, "asymmetry": 0.77, "Vzz_axis": "at 26° to its shortest bond (to Pd)", "isotope": "75As", "quadrupole_coupling_size_MHz": 37.4, "highest_NQR_line_MHz": 20.5}, "As3": {"Vzz_1e21_V_per_m2": -3.49, "asymmetry": 0.12, "Vzz_axis": "along b", "isotope": "75As", "quadrupole_coupling_size_MHz": 26.2, "highest_NQR_line_MHz": 13.1}, "As4": {"Vzz_1e21_V_per_m2": -12.8, "asymmetry": 0.88, "Vzz_axis": "towards a neighbouring Ti", "isotope": "75As", "quadrupole_coupling_size_MHz": 96.3, "highest_NQR_line_MHz": 54.0}}}, "structure": {"cell": {"a": 6.365, "b": 3.77, "c": 7.372, "beta": 90.85}, "sites": [["Hf", "1a", 0, 0, 0], ["Ti", "1b", 0.0771, 0.5, 0.3763], ["Ti", "1b", 0.5615, 0.5, 0.5005], ["Ni", "1a", 0.3762, 0, 0.2544], ["Ni", "1b", 0.1689, 0.5, 0.7493], ["Pd", "1a", 0.9109, 0, 0.6283], ["Pd", "1b", 0.6707, 0.5, 0.122], ["As", "1a", 0.3024, 0, 0.5766], ["As", "1a", 0.7779, 0, 0.3183], ["As", "1b", 0.2852, 0.5, 0.0667], ["As", "1b", 0.7537, 0.5, 0.8005]], "relaxed_in": "r²SCAN", "starting_structure": "a calculated one from the Open Quantum Materials Database"}, "ground_state": {"method": "r²SCAN", "program": "our DFT code", "energy_above_hull_meV_per_atom": 46, "magnetic_order": "none"}, "notes_on_the_results": {"notes": ["In 10²¹ V/m², Vzz comes out as +2.37 (asymmetry 0.52) at Pd1 and −4.12 (asymmetry 0.22) at Pd2. That isn't given as a value, since it's what is left of large parts that cancel, on which our codes have disagreed.", "By Löwdin's projections, As1's p orbital along the axis of Vzz holds 1.25 electrons, and the two across it 1.33 each on average; As2's p orbital along the axis of Vzz holds 1.30 electrons, and the two across it 1.33 each on average; As4's p orbital along the axis of Vzz holds 1.34 electrons, and the two across it 1.22 each on average. These counts move charge from anions to cations, so they compare only between sites with like neighbours, and to about 0.03 electron. In our tests an imbalance of under 0.2 electron followed the gradient poorly.", "The gradient at Ni1 and Ni2 is less sure than the known error says. In our repeats of gradients over 0.3 × 10²¹ V/m² that passed our other checks, our DFT code's and VASP's sizes differed by over a quarter at 17 of 48 sites of Ni and 12 of 44 of Ir, against 4% of all others.", "At Hf, Ti1, Ti2, Ni1 and Ni2, a coarser mesh of k-points may change the gradient by up to a quarter, or by 0.04 × 10²¹ V/m² where it is small.", "Where the asymmetry is near 1, Vzz's sign and axis say little."]}, "run_times": {"this_property": ["Our DFT code, r²SCAN single point with electric field gradients, 2 runs (11 atoms): 15 s (480 k-points) and 31 s (1,008 k-points) on 16 vCPUs (AMD EPYC).", "Our DFT code, r²SCAN single point (11 atoms, 480 k-points): 71 s on 16 vCPUs (Intel Xeon).", "Together these used 31 vCPU-minutes."]}}